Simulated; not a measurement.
{"formula": "Mn2Pt3Cu3", "space_group": "Pmmm", "property": "altermagnetism and spin splitting", "method": {"name": "r²SCAN", "program": "dft", "known_error": "Its classing of a given order agreed with a second analysis for all 137 antiferromagnets in our tests, so it is as sure as the calculated order and structure."}, "notes": ["These values belong to the calculated collinear order, which may well not be the real one, and another order would have others.", "In the calculated order, spins are parallel out to 3.61 Å, and opposed in all of the Mn–Mn pairs at 3.67 Å and in half at 3.88 Å. The real crystal's pattern can be another.", "The values leave out spin–orbit coupling.", "The remaining notes are on the crystal's structure and ground state.", "r²SCAN can give a metal moments that are too large, or that the real one lacks, and can choose the wrong order."], "caution": "The crystal's structure or ground state is in some doubt; see the notes after the results.", "structure": {"cell": {"a": 3.888, "b": 3.88, "c": 7.282}, "sites": [["Mn", "2q", 0, 0, 0.2518], ["Pt", "1b", 0.5, 0, 0], ["Pt", "1d", 0.5, 0, 0.5], ["Pt", "1e", 0, 0.5, 0], ["Cu", "1g", 0, 0.5, 0.5], ["Cu", "2t", 0.5, 0.5, 0.2546]], "relaxed_in": "r²SCAN", "starting_structure": "a calculated one from the Alexandria database"}, "values": {"is_altermagnet": false, "largest_spin_moment_within_a_sphere_μB": 4.03}, "ground_state": {"method": "r²SCAN", "program": "dft", "energy_above_hull_meV_per_atom": 53, "magnetic_order": "antiferromagnetic", "kind_of_order_is_decided_in_this_method": false}, "notes_on_the_results": {"notes": ["It isn't an altermagnet, since a translation takes one spin's atoms to the other's, which makes the two spins' bands the same at every k-point. None of the orders that were searched is one.", "The remaining notes are on the crystal's structure and ground state.", "The magnetic order is undecided, since the lowest states are too close to rank with confidence."]}}